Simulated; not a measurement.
{"formula": "Na4PbO4", "space_group": "P-1", "property": "point defect", "of": {"defect": "F on O's site", "site": ["O", "2i", 0.0147, 0.685, 0.6225]}, "method": {"name": "r²SCAN supercell at one k-point, searched from several starting structures in PBEsol, corrected for its size, and set against HSE06's band edges", "program": "VASP 6.6.1, with our DFT code for the band edges and the permittivity, and pydefect 0.10.1 for the correction"}, "notes": ["Only the nearest neighbours are listed, so longer bonds may be left out.", "The remaining notes are on the crystal's structure and ground state.", "The gap in r²SCAN is typically 20 to 30% too narrow, by our tests."], "caution": "Some of these results are doubtful; see the notes after them.", "values": {"stable_charges": null, "transition_levels": null, "formation_energy_with_fermi_level_at_valence_band_top_eV": null, "formation_energy_with_fermi_level_in_mid_gap_eV": null}, "structure": {"cell": {"a": 5.931, "b": 5.936, "c": 8.965, "alpha": 70.93, "beta": 82.49, "gamma": 68.76}, "sites": [["Na", "2i", 0.2214, 0.1121, 0.2054], ["Na", "2i", 0.2357, 0.9808, 0.5677], ["Na", "2i", 0.2461, 0.564, 0.4086], ["Na", "2i", 0.2518, 0.7481, 0.9949], ["Pb", "2i", 0.225, 0.3389, 0.7709], ["O", "2i", 0.0107, 0.1155, 0.8041], ["O", "2i", 0.0147, 0.685, 0.6225], ["O", "2i", 0.3419, 0.348, 0.9734], ["O", "2i", 0.4915, 0.1996, 0.6146]], "relaxed_in": "r²SCAN", "starting_structure": "a calculated one from the Materials Project"}, "ground_state": {"method": "r²SCAN", "program": "our DFT code", "energy_above_hull_meV_per_atom": 22, "magnetic_order": "none"}, "notes_on_the_results": {"notes": ["Charges from +1 to −1 were calculated, in a supercell of 54 atoms whose images lie 9.8 Å apart. There, at one mean-value k-point, away from Γ, VASP relaxed twelve defect structures with PBEsol, and then, with r²SCAN, the best at each charge that the defect held. A relaxation stops, often at its first step in the second functional, once it is predicted to gain under 4 meV more in the first or 8 meV in the second, and that gain is counted. One that runs out of steps may have up to 50 meV left. The size correction (after Kumagai and Oba) uses a static permittivity of 6.7 to 8.5 by axis. Of three sites it is on the one that is lowest at a charge of +1, by 0.05 and 0.23 eV in PBEsol. Its other charges were started only there, and on another site its levels may differ. Of the four sites that O has, only three were calculated.", "The band edges are HSE06's, by our DFT code, 2.8 eV apart. Aligned by the mean electrostatic potential, HSE06's valence-band top lies 0.70 eV below r²SCAN's, and its conduction-band bottom 0.30 eV above r²SCAN's, whose gap is 1.82 eV with the supercell's settings. These values leave out spin–orbit coupling, which hardly changes the ground state's gap. Unless it is said below, a deep level stays put while those edges move, so its depth changes by that edge's shift.", "The defect's levels aren't settled, since at a charge of −1 the whole cell rearranged. Started from the same rearrangement, the perfect supercell gains nothing that matters in PBEsol, so the rearrangement is the defect's own, and reaches too far for this cell.", "The study goes on without counting those runs of the defect, so none of the numbers below is settled. That leaves no calculated state at a charge of −1, though one there may be stable. It may lie far lower, so any formation energy below may be far too high, and any charge beyond those that were calculated is a guess. As the Fermi level rises through the gap, the defect's charge goes from +1 to 0. (+1/0) lies 1.61 eV above the valence-band top and 1.21 eV below the conduction-band bottom: its electron traps itself on and around one O (one with 3 Na and 1 Pb neighbours). That comes from the closed shell's own orbital, counted from the band edge, which avoids the self-interaction that spreads such a carrier. This level moves with that edge, so HSE06's shift is no part of its depth. In our tests an electron that spreads this far over its neighbours came out up to 1 eV deeper than in HSE06, where that charge often wasn't stable. A missing state could only deepen the donor level.", "At a charge of +1, it has 1 Pb at 2.31 Å and 5 Na at 2.33 to 2.75 Å, where O had 1 Pb at 2.08 Å and 5 Na at 2.29 to 2.59 Å. At a charge of 0 the defect has the trapped electron. 26% of its orbital is on one O, with 25% on one Pb and 33% in all on two more O nearby. The first O's bond to Pb, of 2.00 Å, lengthens by 0.12 Å, and its 3 bonds to Na, of 2.28 to 2.35 Å, change by between −0.12 and +0.01 Å. The O moves 0.26 Å relative to those neighbours.", "Formation energy, not settled: 0.43 eV with the Fermi level in mid-gap (−0.98 eV at the valence-band top and 0.63 eV at the conduction-band bottom), under the conditions of growth that favour the defect most, with chemical potentials, counted from the elements at 0 K, of −4.70 eV for F and −1.71 eV for O, in equilibrium with solid Na₂PbO₃ from the Materials Project, solid Na₆PbO₅ from the Materials Project, solid NaF from the Materials Project and solid Na₆Pb₂O₅ (structure by analogy). Where the energy is below zero, the defect would form until it had moved the Fermi level. These energies put the crystal 22 meV per atom above its competing phases of other formulas, which is within the functional's error, so it is taken as level with them, which narrows the chemical potentials' range or fixes them.", "At a charge of 0 the defect can capture a hole from the valence-band top, which frees 1.61 eV. Its luminescence isn't settled, since its levels aren't, so these numbers are only for information. The atoms then move, by 3.8 amu^½ Å in mass-weighted distance, and give 1.00 eV to phonons, so the emission peaks at 0.61 eV. Of that relaxation, 0.35 eV is the correction for the cell's size, mostly for the ions' polarisation beyond it. The motion and its forces are only those within the cell. By the forces that set off that motion, the phonons' mean energy is 46 meV, and so the Huang–Rhys factor is 22. That makes the band 0.50 eV wide at half its height in the cold, and 0.60 eV at 300 K. The two states' parabolas cross 0.09 eV up, which is the classical barrier to capture without light. Any error in HSE06's gap passes into these energies.", "At a charge of −1 at least one starting structure didn't settle, or rearranged the whole cell, and is left out.", "These further numbers aren't settled. A state at a charge of −1 isn't counted, since the whole cell rearranged. If it is counted, then by r²SCAN's own states, at +1, 0 and −1, without the trapped one, (+1/−1) lies 0.80 eV below the conduction-band bottom.", "The remaining notes are on the crystal's structure and ground state.", "Learned potentials relaxed some other structures of this formula and put them higher, and DFT didn't calculate them, so one may still be lower."], "on_the_method": {"known_error": "Twenty donors' levels were 0.15 eV from measured ones on average, but the seven deeper than 0.1 eV were 0.4 off and the worst 1.4; formation energies were 0.5 eV off for Schottky and Frenkel pairs, nearly all in halides, and a like calculation of neutral oxygen vacancies was 0.8 eV off."}}, "run_times": {"this_property": ["Our DFT code, r²SCAN single point (18 atoms, 32 k-points): 19 s on 4 vCPUs (AMD EPYC).", "Our DFT code, HSE06 single point (18 atoms, 32 k-points): 1.8 min on 16 vCPUs (AMD EPYC).", "Our DFT code, r²SCAN single point with band energies (18 atoms, 75 k-points, bands at 4 k-points): 8 s on 16 vCPUs (AMD EPYC).", "Our DFT code, r²SCAN DFPT Γ-point phonons, permittivity and Born charges with their ground state (18 atoms, 60 k-points, further k-points of its own for the field's response): 94 s on 16 vCPUs (AMD EPYC).", "pydefect, finite-size charge corrections, 15 runs: 2 to 3 s each on 4 vCPUs, summing to 32 s.", "Its runs, timed or not, include those on the perfect crystal, and any on an element, but not those behind its hull of competing phases."]}}